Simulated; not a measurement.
{"formula": "LiAgIn2S4", "space_group": "I-42m", "property": "spin–orbit splittings at the band edges", "method": {"name": "r²SCAN with spin–orbit coupling", "program": "dft", "known_error": "In our tests on 11 semiconductors with no atom heavier than tellurium, r²SCAN's split-off energies were typically 5% under the measured ones (in Carrier and Wei, arXiv:cond-mat/0403409), while its gaps are usually too narrow, and its spin splittings have had only one test against measurement (Sakano et al., arXiv:1205.3005)."}, "notes": ["The bands, and so the gap, were made self-consistent with spin–orbit coupling, with no atom moved.", "The remaining notes are on the crystal's structure and ground state.", "r²SCAN puts Cu's and Ag's filled d levels too high, so such a compound's gap is typically 0.6 to 1.1 eV too narrow, and can close."], "caution": "The crystal's structure or ground state is in some doubt; see the notes after the results.", "structure": {"cell": {"a": 5.647, "c": 11.828}, "sites": [["Li", "2a", 0, 0, 0], ["Ag", "2b", 0, 0, 0.5], ["In", "4d", 0, 0.5, 0.25], ["S", "8i", 0.2401, 0.2401, 0.1255]], "relaxed_in": "r²SCAN", "starting_structure": "a calculated one from the Alexandria database"}, "values": {"r²SCAN_gap_without_the_coupling_eV": 1.5, "r²SCAN_gap_with_the_coupling_eV": 1.48, "valence_top_at": "Γ", "conduction_bottom_at": "Γ", "valence_spin_splitting_meV": 0, "valence_spin_splitting_coefficient_α_eV_Å": "under 0.05", "conduction_spin_splitting_meV": 0, "conduction_spin_splitting_coefficient_α_eV_Å": "under 0.05"}, "ground_state": {"method": "r²SCAN", "program": "dft", "energy_above_hull_meV_per_atom": 6, "magnetic_order": "none"}, "notes_on_the_results": {"notes": ["Without the coupling, the valence edge at Γ has three levels within 203 meV. With it, the second pair of levels there lies 16 meV lower than the first, and the third 210 meV lower. The closest fit to one threefold level has a split-off energy of 23 meV. That doesn't count as a value, since unrelated levels can fit so small an energy by chance.", "Without the coupling, the conduction edge isn't a threefold level that lies clear of the other bands, so it gets no split-off energy.", "Spins at the valence edge: the band's two branches lie within 1 meV of each other. Near Γ they have no splitting that is linear in k, or one with a coefficient under 0.05 eV Å. The fit gives about 0.008, which is too small to be resolved here.", "Spins at the conduction edge: the band's two branches lie within 1 meV of each other. Near Γ they have no splitting that is linear in k, or one with a coefficient under 0.05 eV Å. The fit gives about 0.036, which is too small to be resolved here.", "The remaining notes are on the crystal's structure and ground state.", "Another structure of this formula, one from OQMD in space group I-4, lies 5 meV per atom below the crystal."]}, "run_times": {"this_property": ["r²SCAN+SOC single point with band energies (8 atoms, 75 k-points, with a search for the band edges over many further k-points): 26 s on 16 vCPUs (Intel Xeon)."]}}